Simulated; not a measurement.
{"material": "monolayer ZrS₂ on Co(0001)", "family": "contacts to monolayer semiconductors", "design": {"channel": "ZrS2", "contact": "Co", "face": null}, "system": "monolayer ZrS₂ on Co(0001)", "channel": "ZrS₂", "contact": "Co", "contact_structure": "hcp", "contact_face": "(0001)", "method": "One unstrained sheet on a slab of the contact, relaxed in r²SCAN+rVV10 by our DFT code, with 0.1 eV of Gaussian smearing, from a structure that the learned potential PET-MAD had chosen and relaxed. The free sheet's HSE06 band edges, with spin–orbit shifts from r²SCAN in VASP, are placed by the electrostatic potential at the sheet's innermost atoms. The values are the cells' weighted mean.", "check_against_measurements": {"summary": "Against published spectra of 18 monolayers on clean conductors (such as those of Bruix et al.), hole barriers were 0.20 eV off (root mean square, and 0.64 at worst), and the change from one channel to another 0.13 eV off, while three monolayer transistors' electron barriers (Xing et al. and Liu et al.) were 0.16 to 0.63 eV under the calculated ones. The change from one contact to another is much less sure: in those spectra it was 0.23 eV off, no better than predicting no change (0.20), and in devices, mostly of thicker flakes that were calculated as one sheet, it was 0.34 eV off against 0.42, a gain that rests on one laboratory's series, with only 5 of 14 large calculated changes measured at half their size or more. One more measured contact gave no result, as its relaxation didn't settle. A later comparison, with one spectrum each of MoSSe, WSSe, PtTe₂, phosphorene, arsenene and PbI₂ (such as that of Sakano et al.), was worse: their hole barriers were 0.38 eV off (0.73 for phosphorene), and a change of channel 0.41 eV, against 0.73 for predicting none. Beyond those, only the dichalcogenides of Mo and W, PtSe₂, InSe and GaSe were compared. The other properties, the metallic compounds and most of the other contacts weren't.", "properties": {"electron barrier": {"bar": "missed, with an error of 0.23 eV in a change of contact in spectra, against 0.20 for predicting no change, though it met the bar in devices and, over all the spectra, for a change of channel", "least_change_taken_as_resolved": "0.45 eV"}, "hole barrier": {"bar": "missed, with an error of 0.23 eV in a change of contact in spectra, against 0.20 for predicting no change, though it met the bar in devices and, over all the spectra, for a change of channel", "least_change_taken_as_resolved": "0.45 eV"}}, "failed": {"a barrier's change between two contacts, against spectra": "an error in a change of 0.23 eV, against a bar of 0.40 and 0.20 for predicting no change, though it beat that against devices"}}, "limits": "This is an ideal, clean and static contact to an undoped sheet, unlike a metal that is evaporated straight onto one. The free sheet's edges are moved rigidly, which leaves out the contact's screening of the gap and the mixing of their states. Barriers read from transistors can be far lower. Only pure Fe, Co and Ni have spin, and no charge density wave is looked for, though a contact's free top layer can relax into one. The sheet can shift one thin slab's work function by up to about 0.3 eV.", "caution": "Some of these results are doubtful; see the notes after them.", "definitions": "The electron barrier is the sheet's conduction edge less the Fermi level, and the hole barrier the Fermi level less its valence edge. The spacing is between the two facing planes of atoms. The work of separation parts the two without letting either relax.", "free_sheet": {"structure": "1T", "lattice_A": [3.678, 3.678], "ionisation_energy_eV": 7.059, "electron_affinity_eV": 5.073}, "values": {"electron_barrier_eV": 0.4, "hole_barrier_eV": 1.586, "work_function_of_slab_underside_eV": 5.122, "vacuum_level_change_on_adding_sheet_eV": 0.08, "rigid_work_of_separation_J_per_m2": 1.424, "spacing_between_outer_planes_A": 2.012}, "cells": [{"contact_thickness": "5 planes", "contact_strains": [-0.0047, -0.0047], "area_A2": 46.86, "weight": 0.5, "values": {"electron_barrier_eV": 0.411, "hole_barrier_eV": 1.575, "work_function_of_slab_underside_eV": 5.112, "vacuum_level_change_on_adding_sheet_eV": 0.088, "rigid_work_of_separation_J_per_m2": 1.443, "spacing_between_outer_planes_A": 1.992}, "largest_force_eV_per_A": 0.029, "structure_from_learned_potential": {"cell_A": [[7.356, 0.0, 0.0], [-3.678, 6.371, 0.0], [0.0, 0.0, 26.45]], "symbols": ["Zr", "S", "S", "Zr", "S", "S", "Zr", "S", "S", "Zr", "S", "S", "Co", "Co", "Co", "Co", "Co", "Co", "Co", "Co", "Co", "Co", "Co", "Co", "Co", "Co", "Co", "Co", "Co", "Co", "Co", "Co", "Co", "Co", "Co", "Co", "Co", "Co", "Co", "Co", "Co", "Co", "Co", "Co", "Co", "Co", "Co", "Co", "Co", "Co", "Co", "Co", "Co", "Co", "Co", "Co", "Co"], "positions_A": [[3.037, 2.495, 18.052], [3.239, 4.703, 19.199], [4.899, 3.228, 16.439], [1.229, 5.631, 18.037], [1.23, 7.786, 19.45], [2.798, 6.878, 16.435], [6.778, 2.496, 18.033], [6.575, 4.7, 19.194], [8.588, 3.537, 16.413], [4.908, 5.66, 17.279], [4.903, 7.586, 19.196], [7.01, 6.883, 16.439], [4.905, -0.022, 14.852], [3.66, 2.135, 14.845], [2.414, -0.024, 14.667], [2.448, 4.245, 14.706], [1.227, 2.13, 14.703], [0.042, -0.024, 14.666], [0.008, 4.244, 14.706], [6.152, 2.135, 14.853], [4.906, 4.292, 14.667], [0.0, 5.663, 12.78], [2.452, 1.416, 12.78], [-2.452, 5.663, 12.78], [1.226, 3.539, 12.78], [0.0, 1.416, 12.78], [2.452, 5.663, 12.78], [-1.226, 3.539, 12.78], [4.904, 1.416, 12.78], [3.678, 3.539, 12.78], [4.904, 0.0, 10.842], [3.678, 2.124, 10.842], [2.452, 0.0, 10.842], [2.452, 4.247, 10.842], [1.226, 2.124, 10.842], [0.0, 0.0, 10.842], [0.0, 4.247, 10.842], [6.13, 2.124, 10.842], [4.904, 4.247, 10.842], [0.0, 5.663, 8.89], [2.452, 1.416, 8.89], [-2.452, 5.663, 8.89], [1.226, 3.539, 8.89], [0.0, 1.416, 8.89], [2.452, 5.663, 8.89], [-1.226, 3.539, 8.89], [4.904, 1.416, 8.89], [3.678, 3.539, 8.89], [4.904, 0.0, 7.0], [3.678, 2.124, 7.0], [2.452, 0.0, 7.0], [2.452, 4.247, 7.0], [1.226, 2.124, 7.0], [0.0, 0.0, 7.0], [0.0, 4.247, 7.0], [6.13, 2.124, 7.0], [4.904, 4.247, 7.0]]}, "structure_after_dft": {"cell_A": [[7.356, 0.0, 0.0], [-3.678, 6.371, 0.0], [0.0, 0.0, 26.45]], "symbols": ["Zr", "S", "S", "Zr", "S", "S", "Zr", "S", "S", "Zr", "S", "S", "Co", "Co", "Co", "Co", "Co", "Co", "Co", "Co", "Co", "Co", "Co", "Co", "Co", "Co", "Co", "Co", "Co", "Co", "Co", "Co", "Co", "Co", "Co", "Co", "Co", "Co", "Co", "Co", "Co", "Co", "Co", "Co", "Co", "Co", "Co", "Co", "Co", "Co", "Co", "Co", "Co", "Co", "Co", "Co", "Co"], "positions_A": [[3.051, 2.491, 18.347], [3.157, 4.656, 19.616], [4.907, 3.363, 16.739], [1.228, 5.651, 18.354], [1.226, 7.792, 19.75], [2.911, 6.818, 16.739], [6.758, 2.489, 18.352], [6.654, 4.657, 19.617], [8.582, 3.545, 16.744], [4.906, 5.667, 17.914], [4.906, 7.686, 19.616], [6.902, 6.817, 16.737], [4.904, 0.001, 14.787], [3.678, 2.123, 14.79], [2.445, -0.004, 14.741], [2.437, 4.239, 14.716], [1.226, 2.14, 14.715], [0.007, -0.004, 14.741], [0.014, 4.239, 14.714], [6.13, 2.123, 14.788], [4.904, 4.255, 14.741], [0.0, 5.663, 12.788], [2.452, 1.416, 12.788], [-2.452, 5.663, 12.788], [1.226, 3.539, 12.788], [0.0, 1.416, 12.788], [2.452, 5.663, 12.788], [-1.226, 3.539, 12.788], [4.904, 1.416, 12.788], [3.678, 3.539, 12.788], [4.904, 0.0, 10.773], [3.678, 2.124, 10.773], [2.452, 0.0, 10.773], [2.452, 4.247, 10.773], [1.226, 2.124, 10.773], [0.0, 0.0, 10.773], [0.0, 4.247, 10.773], [6.13, 2.124, 10.773], [4.904, 4.247, 10.773], [0.0, 5.663, 8.735], [2.452, 1.416, 8.735], [-2.452, 5.663, 8.735], [1.226, 3.539, 8.735], [0.0, 1.416, 8.735], [2.452, 5.663, 8.735], [-1.226, 3.539, 8.735], [4.904, 1.416, 8.735], [3.678, 3.539, 8.735], [4.904, 0.0, 6.796], [3.678, 2.124, 6.796], [2.452, 0.0, 6.796], [2.452, 4.247, 6.796], [1.226, 2.124, 6.796], [0.0, 0.0, 6.796], [0.0, 4.247, 6.796], [6.13, 2.124, 6.796], [4.904, 4.247, 6.796]]}}, {"contact_thickness": "6 planes", "contact_strains": [-0.0047, -0.0047], "area_A2": 46.86, "weight": 0.5, "values": {"electron_barrier_eV": 0.389, "hole_barrier_eV": 1.597, "work_function_of_slab_underside_eV": 5.133, "vacuum_level_change_on_adding_sheet_eV": 0.072, "rigid_work_of_separation_J_per_m2": 1.405, "spacing_between_outer_planes_A": 2.032}, "largest_force_eV_per_A": 0.029, "structure_from_learned_potential": {"cell_A": [[7.356, 0.0, 0.0], [-3.678, 6.371, 0.0], [0.0, 0.0, 28.391]], "symbols": ["Zr", "S", "S", "Zr", "S", "S", "Zr", "S", "S", "Zr", "S", "S", "Co", "Co", "Co", "Co", "Co", "Co", "Co", "Co", "Co", "Co", "Co", "Co", "Co", "Co", "Co", "Co", "Co", "Co", "Co", "Co", "Co", "Co", "Co", "Co", "Co", "Co", "Co", "Co", "Co", "Co", "Co", "Co", "Co", "Co", "Co", "Co", "Co", "Co", "Co", "Co", "Co", "Co", "Co", "Co", "Co", "Co", "Co", "Co", "Co", "Co", "Co", "Co", "Co", "Co"], "positions_A": [[3.039, 2.494, 19.998], [3.239, 4.704, 21.142], [4.898, 3.23, 18.382], [1.23, 5.629, 19.974], [1.234, 7.784, 21.391], [2.797, 6.88, 18.374], [6.779, 2.495, 19.974], [6.576, 4.7, 21.131], [8.592, 3.534, 18.355], [4.907, 5.662, 19.221], [4.904, 7.586, 21.141], [7.009, 6.885, 18.381], [4.904, -0.023, 16.795], [3.66, 2.134, 16.788], [2.414, -0.025, 16.609], [2.448, 4.245, 16.647], [1.227, 2.128, 16.643], [0.042, -0.024, 16.607], [0.009, 4.243, 16.649], [6.152, 2.136, 16.795], [4.906, 4.292, 16.609], [0.0, 5.663, 14.722], [2.452, 1.416, 14.722], [-2.452, 5.663, 14.722], [1.226, 3.539, 14.722], [0.0, 1.416, 14.722], [2.452, 5.663, 14.722], [-1.226, 3.539, 14.722], [4.904, 1.416, 14.722], [3.678, 3.539, 14.722], [4.904, 0.0, 12.784], [3.678, 2.124, 12.784], [2.452, 0.0, 12.784], [2.452, 4.247, 12.784], [1.226, 2.124, 12.784], [0.0, 0.0, 12.784], [0.0, 4.247, 12.784], [6.13, 2.124, 12.784], [4.904, 4.247, 12.784], [0.0, 5.663, 10.841], [2.452, 1.416, 10.841], [-2.452, 5.663, 10.841], [1.226, 3.539, 10.841], [0.0, 1.416, 10.841], [2.452, 5.663, 10.841], [-1.226, 3.539, 10.841], [4.904, 1.416, 10.841], [3.678, 3.539, 10.841], [4.904, 0.0, 8.891], [3.678, 2.124, 8.891], [2.452, 0.0, 8.891], [2.452, 4.247, 8.891], [1.226, 2.124, 8.891], [0.0, 0.0, 8.891], [0.0, 4.247, 8.891], [6.13, 2.124, 8.891], [4.904, 4.247, 8.891], [0.0, 5.663, 7.0], [2.452, 1.416, 7.0], [-2.452, 5.663, 7.0], [1.226, 3.539, 7.0], [0.0, 1.416, 7.0], [2.452, 5.663, 7.0], [-1.226, 3.539, 7.0], [4.904, 1.416, 7.0], [3.678, 3.539, 7.0]]}, "structure_after_dft": {"cell_A": [[7.356, 0.0, 0.0], [-3.678, 6.371, 0.0], [0.0, 0.0, 28.391]], "symbols": ["Zr", "S", "S", "Zr", "S", "S", "Zr", "S", "S", "Zr", "S", "S", "Co", "Co", "Co", "Co", "Co", "Co", "Co", "Co", "Co", "Co", "Co", "Co", "Co", "Co", "Co", "Co", "Co", "Co", "Co", "Co", "Co", "Co", "Co", "Co", "Co", "Co", "Co", "Co", "Co", "Co", "Co", "Co", "Co", "Co", "Co", "Co", "Co", "Co", "Co", "Co", "Co", "Co", "Co", "Co", "Co", "Co", "Co", "Co", "Co", "Co", "Co", "Co", "Co", "Co"], "positions_A": [[3.054, 2.492, 20.361], [3.146, 4.652, 21.649], [4.908, 3.386, 18.76], [1.229, 5.654, 20.363], [1.229, 7.793, 21.755], [2.929, 6.811, 18.759], [6.76, 2.492, 20.362], [6.669, 4.652, 21.649], [8.585, 3.546, 18.751], [4.907, 5.669, 19.969], [4.908, 7.703, 21.649], [6.886, 6.811, 18.757], [4.904, -0.001, 16.75], [3.677, 2.123, 16.752], [2.449, -0.002, 16.728], [2.437, 4.239, 16.698], [1.226, 2.14, 16.697], [0.003, -0.002, 16.728], [0.014, 4.238, 16.698], [6.131, 2.124, 16.75], [4.904, 4.25, 16.728], [0.0, 5.663, 14.786], [2.452, 1.416, 14.786], [-2.452, 5.663, 14.786], [1.226, 3.539, 14.786], [0.0, 1.416, 14.786], [2.452, 5.663, 14.786], [-1.226, 3.539, 14.786], [4.904, 1.416, 14.786], [3.678, 3.539, 14.786], [4.904, 0.0, 12.714], [3.678, 2.124, 12.714], [2.452, 0.0, 12.714], [2.452, 4.247, 12.714], [1.226, 2.124, 12.714], [0.0, 0.0, 12.714], [0.0, 4.247, 12.714], [6.13, 2.124, 12.714], [4.904, 4.247, 12.714], [0.0, 5.663, 10.746], [2.452, 1.416, 10.746], [-2.452, 5.663, 10.746], [1.226, 3.539, 10.746], [0.0, 1.416, 10.746], [2.452, 5.663, 10.746], [-1.226, 3.539, 10.746], [4.904, 1.416, 10.746], [3.678, 3.539, 10.746], [4.904, 0.0, 8.674], [3.678, 2.124, 8.674], [2.452, 0.0, 8.674], [2.452, 4.247, 8.674], [1.226, 2.124, 8.674], [0.0, 0.0, 8.674], [0.0, 4.247, 8.674], [6.13, 2.124, 8.674], [4.904, 4.247, 8.674], [0.0, 5.663, 6.743], [2.452, 1.416, 6.743], [-2.452, 5.663, 6.743], [1.226, 3.539, 6.743], [0.0, 1.416, 6.743], [2.452, 5.663, 6.743], [-1.226, 3.539, 6.743], [4.904, 1.416, 6.743], [3.678, 3.539, 6.743]]}}], "notes_on_the_results": {"notes": ["the sheet is chemically bound, by over 1 J/m², so mixed states may lie in its gap, and the barriers only say where the free sheet's edges would lie"]}, "run_times": ["starting structure from the learned potential PET-MAD, 2 runs (57 to 66 atoms): 61 to 70 s each on 16 vCPUs (AMD EPYC).", "r²SCAN+rVV10 relaxation in our DFT code, 2 runs (57 to 66 atoms): 900 to 931 s each on 60 vCPUs (AMD EPYC, Intel Xeon).", "r²SCAN+rVV10 single point in our DFT code, 2 runs (57 to 66 atoms): 626 to 921 s each on 60 vCPUs (AMD EPYC).", "r²SCAN+rVV10 single points on the whole and its two parts in our DFT code, 2 runs (57 to 66 atoms): 269 to 329 s each on 60 vCPUs (AMD EPYC)."]}